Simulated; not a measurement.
{"material": "amorphous Ge₁₀Se₅₄Te₃₆", "family": "selector and phase-change alloys", "design": {"base": "Se", "second": "Ge", "second_percent": 10, "third": "Te", "third_percent": 36, "fourth": null, "fourth_percent": 0}, "nominal_atomic_percent": {"Ge": 10.0, "Se": 54.0, "Te": 36.0}, "method": "One cell of this glass, which learned potentials quenched from the melt and DFT then relaxed. One cell's values scatter about the glass's. The melts were cooled under a load, which was chosen to bring six trial glasses near their measured densities. So fast a quench leaves more disorder than a real glass has, and the composition may really crystallise or unmix. VASP then calculated the cells in r²SCAN+rVV10 at one k-point, without spin. A cell counts as relaxed if no force is over 0.15 eV/Å. A learned potential proposes how the ions follow a strain or a field, and directions in which it slides are pinned. That can leave one cell's modulus a fifth too high. The moduli are Voigt's averages, an upper bound. Neighbours are counted within 0.4 Å of the sum of their covalent radii but not across four-membered rings, and their means are over the atoms. The mean bond length averages each kind of bond's median. The formation energy is from the elements' crystals and molecules, whose runs had their own cutoff and k-meshes, with no correction. The electrons' responses are plain r²SCAN's. The spectrum is of independent electrons on a finer mesh, with the empty bands raised by HSE06's shift. Tauc's line is fitted where α is 100,000 to 400,000 per cm. The index is at 1550 nm, from that spectrum alone. The index leaves out the defects' absorption, below the Tauc gap or under 0.25 eV in r²SCAN. A nearly gapless cell's index can be a fifth from the others'.", "check_against_measurements": {"summary": "Against measurements on chalcogenide films and glasses, this method's mean error, and its root-mean-square error in a change, were: density 3% low and 4% (32 cases, and 1 with no value); Young's modulus 14% low and 20% (32 cases); index 7% high and 11% (18 cases); dielectric constant κ 4% high and 24% (8 cases, and 2 with no value); Tauc gap 22% low and 29% (27 cases). Over amorphous materials of all sorts, they were 1% high and 2% for 50 bond lengths, and 1% high and 13% for 53 coordination numbers. Between like materials the Tauc gap did no better than predicting no change. There were too few cases to judge dielectric constant κ. No formation energy or thermal conductivity was compared.", "properties": {"density": {"bar": "met", "least_change_taken_as_resolved": "10%"}, "Young's modulus": {"bar": "missed, with an error in a change of 20%, against a bar of 13% and 44% for predicting no change", "least_change_taken_as_resolved": "22%"}, "refractive index": {"bar": "missed, with an error in a change of 11%, against a bar of 3.5% and 22% for predicting no change", "least_change_taken_as_resolved": "13%"}, "mean bond length": {"bar": "missed, with an error in a change of 2.7% among films, against a bar of 2% and 22% for predicting no change", "least_change_taken_as_resolved": "4%"}, "mean coordination number": {"bar": "missed, with an error in a change of 13% (15% among films), against a bar of 10% and 69% for predicting no change", "least_change_taken_as_resolved": "17%"}}, "failed": {"Tauc gap, between like materials": "an error in a change of 29%, against a bar of 9% and 24% for predicting no change"}}, "atoms_in_the_cell": {"Ge": 10, "Se": 54, "Te": 36}, "density_g_per_cm3": 4.775, "youngs_modulus_gpa": 14.918, "mean_coordination": 2.3, "mean_bond_length_angstrom": 2.53, "formation_energy_ev_per_atom": 0.005, "static_dielectric_constant": 17.091, "refractive_index": 3.272, "tauc_gap_ev": 1.049, "bulk_modulus_gpa": 11.79, "shear_modulus_gpa": 5.786, "electronic_dielectric_constant": 9.844, "hse06_gap_between_levels_at_gamma_ev": 1.151, "failures": [], "structure_from_the_learned_potential": {"cubic_cell_side_angstrom": 14.848, "positions_angstrom": {"Ge": [[13.476, 5.619, 8.201], [7.91, 7.734, 3.35], [5.153, 1.888, 0.832], [4.268, 7.956, 3.143], [12.29, 6.818, 13.038], [0.01, 8.212, 0.213], [3.423, 7.777, 14.473], [6.543, 14.082, 0.894], [6.738, 5.736, 11.433], [6.473, 10.833, 2.064]], "Se": [[0.678, 5.935, 0.324], [4.967, 8.882, 13.06], [14.661, 3.213, 2.581], [4.664, 14.831, 2.164], [0.227, 10.824, 9.927], [11.56, 2.796, 9.778], [13.401, 13.073, 12.44], [2.086, 6.187, 13.305], [13.237, 4.979, 11.93], [1.542, 9.728, 7.148], [11.722, 0.519, 9.886], [11.812, 6.023, 0.429], [7.7, 8.929, 1.322], [7.307, 12.268, 3.685], [13.625, 8.948, 2.085], [7.083, 5.4, 13.705], [6.598, 3.665, 5.686], [1.97, 9.495, 0.42], [13.538, 3.24, 8.277], [14.56, 3.137, 4.925], [0.319, 6.511, 9.582], [10.119, 14.323, 8.363], [13.873, 8.62, 12.948], [5.967, 7.363, 4.678], [6.522, 3.362, 2.074], [5.066, 3.364, 3.991], [13.041, 9.547, 7.627], [14.256, 12.611, 3.644], [8.798, 5.601, 2.71], [8.188, 4.589, 9.965], [10.421, 12.275, 5.638], [11.271, 6.339, 8.729], [2.179, 7.368, 4.148], [3.54, 3.326, 14.732], [3.115, 13.258, 5.315], [10.37, 4.423, 6.151], [9.173, 8.881, 4.98], [6.262, 12.944, 7.597], [6.718, 7.951, 10.553], [6.152, 11.937, 14.83], [10.644, 12.225, 9.328], [5.444, 13.286, 11.744], [6.479, 0.85, 14.003], [0.412, 14.781, 9.792], [4.24, 10.293, 2.719], [9.626, 1.177, 0.867], [2.378, 14.516, 13.468], [3.767, 2.024, 11.033], [3.052, 2.573, 6.531], [4.603, 6.559, 1.272], [8.675, 14.158, 2.027], [14.078, 6.193, 5.931], [4.453, 5.073, 11.197], [10.296, 7.689, 12.149]], "Te": [[11.787, 11.19, 13.184], [13.182, 14.577, 4.944], [1.767, 4.536, 8.536], [7.198, 14.309, 10.234], [4.654, 11.388, 9.765], [9.578, 4.304, 13.697], [0.972, 12.771, 8.29], [7.479, 1.35, 6.343], [4.126, 9.509, 7.476], [12.82, 12.278, 6.652], [12.415, 2.022, 2.007], [12.426, 8.111, 5.651], [8.498, 11.304, 10.359], [9.471, 12.777, 13.267], [8.044, 7.487, 8.386], [4.301, 0.375, 7.208], [4.143, 5.841, 8.757], [11.267, 8.539, 1.188], [13.418, 14.714, 0.343], [2.798, 14.465, 10.856], [5.061, 11.721, 5.634], [11.029, 5.425, 3.893], [0.853, 1.028, 5.806], [10.227, 1.917, 5.698], [10.617, 0.496, 13.357], [8.919, 2.653, 11.557], [1.481, 1.849, 14.327], [12.562, 3.422, 13.931], [5.697, 1.867, 9.324], [11.646, 8.521, 10.021], [3.116, 9.647, 11.363], [1.27, 9.69, 4.615], [7.745, 10.185, 7.822], [0.703, 13.858, 1.836], [0.779, 11.668, 12.241], [10.672, 10.573, 3.759]]}}, "structure_relaxed_by_dft": {"cubic_cell_side_angstrom": 14.938, "positions_angstrom": {"Ge": [[13.564, 5.546, 8.566], [7.959, 8.018, 3.534], [5.045, 1.941, 0.969], [4.284, 8.286, 3.199], [12.588, 6.612, 13.159], [0.028, 8.309, 0.217], [3.496, 7.901, 14.642], [6.579, 14.326, 1.062], [6.71, 5.861, 11.372], [6.476, 11.088, 2.155]], "Se": [[0.752, 6.059, 0.483], [4.998, 8.991, 13.15], [0.258, 2.786, 2.209], [4.685, 0.068, 2.379], [0.17, 10.931, 10.039], [11.405, 2.808, 9.854], [13.406, 12.921, 12.546], [2.168, 6.247, 13.548], [13.832, 4.831, 12.118], [1.468, 9.9, 7.205], [11.677, 0.559, 10.144], [12.006, 6.009, 0.479], [7.817, 9.247, 1.516], [7.138, 12.4, 3.995], [13.71, 9.14, 2.036], [7.039, 5.844, 13.692], [6.649, 3.737, 5.715], [1.98, 9.634, 0.37], [13.296, 3.19, 8.31], [0.039, 3.466, 4.433], [0.028, 6.091, 10.417], [10.334, 14.294, 8.461], [13.998, 8.551, 12.992], [5.957, 7.944, 4.851], [6.454, 3.528, 2.021], [5.116, 3.76, 3.967], [12.624, 9.717, 7.361], [14.316, 12.822, 3.533], [8.549, 5.848, 2.7], [8.316, 4.684, 10.11], [10.631, 12.46, 5.46], [11.379, 6.457, 8.675], [2.108, 7.805, 4.034], [3.454, 3.399, 0.033], [3.033, 13.448, 5.364], [10.552, 4.151, 5.871], [9.664, 8.688, 5.04], [6.086, 13.02, 7.657], [6.443, 7.958, 10.233], [6.181, 12.214, 0.081], [10.832, 12.23, 9.416], [5.607, 13.335, 11.838], [6.459, 0.983, 14.252], [0.545, 14.902, 9.936], [4.194, 10.546, 2.478], [9.764, 1.093, 0.929], [2.492, 14.681, 13.537], [4.006, 2.003, 11.168], [3.109, 2.739, 6.619], [4.713, 6.792, 1.414], [8.742, 14.312, 2.146], [14.872, 6.464, 6.751], [4.466, 5.032, 11.378], [10.521, 7.263, 12.193]], "Te": [[11.874, 10.996, 13.31], [13.263, 14.906, 4.691], [1.884, 3.96, 8.541], [7.3, 14.21, 10.163], [4.634, 11.396, 9.783], [9.284, 4.372, 13.92], [1.025, 12.871, 8.458], [7.421, 1.351, 6.178], [3.969, 9.514, 7.725], [12.984, 12.157, 6.596], [12.76, 1.921, 1.793], [13.122, 7.889, 5.61], [8.58, 11.325, 10.31], [9.498, 12.554, 13.465], [8.099, 7.601, 8.29], [4.256, 0.39, 7.282], [3.762, 5.879, 9.038], [11.42, 8.454, 1.132], [13.502, 14.426, 14.856], [3.003, 14.523, 10.92], [4.928, 11.804, 5.584], [10.838, 5.3, 3.639], [0.607, 1.291, 5.69], [10.097, 1.723, 5.26], [10.458, 0.201, 13.44], [8.596, 2.738, 11.793], [1.5, 1.956, 14.06], [12.192, 3.058, 14.192], [5.796, 1.839, 9.348], [11.617, 8.478, 10.248], [3.115, 9.611, 11.46], [1.467, 10.187, 4.674], [7.924, 10.297, 7.749], [0.689, 13.648, 1.518], [0.963, 11.515, 12.356], [10.754, 10.614, 3.758]]}}, "run_times": ["melt and quench on a learned NEP in LAMMPS, and an anneal on PET-MAD-S 1.6, 6 runs (100 atoms): 1,155 to 1,234 s each on 4 vCPUs (AMD EPYC).", "r²SCAN+rVV10 relaxation in VASP, 6 runs (100 atoms): 1,006 to 2,901 s each on 16 vCPUs (AMD EPYC, Intel Xeon).", "r²SCAN response to a field in VASP, 3 runs (100 atoms): 2,985 to 3,894 s each on 16 vCPUs (AMD EPYC).", "r²SCAN+rVV10 force constants in VASP, 3 runs (100 atoms): 829 to 1,130 s each on 16 vCPUs (AMD EPYC).", "r²SCAN+rVV10 elastic constants in VASP, 6 runs (100 atoms): 1,029 to 2,978 s each on 16 vCPUs (AMD EPYC, Intel Xeon).", "HSE06 levels in VASP, 4 runs (100 atoms): 256 to 391 s each on 16 vCPUs (AMD EPYC).", "r²SCAN optical spectrum in VASP, 4 runs (100 atoms): 498 to 1,191 s each on 16 vCPUs (AMD EPYC, Intel Xeon).", "r²SCAN response to a field in VASP, with no result: 193 s on 16 vCPUs (AMD EPYC)."]}